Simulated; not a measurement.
{"formula": "GdHfN2", "space_group": "R-3m", "property": "electric field gradients and quadrupole couplings", "method": {"name": "r²SCAN", "program": "dft", "known_error": "In our tests on 74 crystals, none a known magnet or with a U, 83 quadrupole couplings lay typically 10% from the measured ones, but small ones can be far off, and in four salts with nearly degenerate d orbitals Fe's Mössbauer splittings were mostly 1.6 to 3 times too large."}, "notes": ["The gradients are for atoms at rest. Vzz is the tensor's principal value of largest size. A coupling is the size of eQVzz/h, for the isotope's tabulated quadrupole moment Q (Stone, IAEA, INDC(NDS)-0833, 2021).", "Spin–orbit coupling is left out, which can move the gradients at and beside Gd and Hf. In our tests it moved some heavy elements' by next to nothing, and Bi's in Bi₂Se₃ by over half.", "The gradient at Gd is less sure than the known error says: in our tests on three metals, Gd's was 0.4 to 1.6 times the measured one.", "The gradients are those of the magnetic state, whose order, uneven filling of the orbitals or slight distortion can give a site a gradient or an asymmetry that the structure's symmetry forbids. Where it makes a site's atoms differ, the largest is given. An NQR line leaves out the hyperfine field of that order, which would split it.", "The remaining notes are on the crystal's structure and ground state.", "r²SCAN can choose the wrong magnetic order in a metal."], "caution": "Some of these results are doubtful; see the notes after them.", "structure": {"cell": {"a": 3.311, "c": 16.65}, "sites": [["Gd", "3a", 0, 0, 0], ["Hf", "3b", 0, 0, 0.5], ["N", "6c", 0, 0, 0.2397]], "relaxed_in": "r²SCAN", "starting_structure": "a calculated one, made by putting other elements into a structure from the Materials Project or the Crystallography Open Database and relaxing it with the learned potential PET-OMat"}, "values": {"sites": {"Gd": {"Vzz_1e21_V_per_m2": -10.1, "asymmetry": 0.03, "isotope": "155Gd", "quadrupole_coupling_size_MHz": 311, "highest_NQR_line_MHz": 155}, "Hf": {"Vzz_1e21_V_per_m2": 4.65, "asymmetry": 0.03, "isotope": "177Hf", "quadrupole_coupling_size_MHz": 379, "highest_NQR_line_MHz": 81.3}, "N": {"Vzz_1e21_V_per_m2": -0.18, "asymmetry": 0.16, "Vzz_axis": "at 49° to its shortest bond (to Hf)", "isotope": "14N", "quadrupole_coupling_size_MHz": 0.089, "highest_NQR_line_MHz": 0.071}}}, "ground_state": {"method": "r²SCAN", "program": "dft", "energy_above_hull_meV_per_atom": 0, "magnetic_order": "antiferromagnetic"}, "notes_on_the_results": {"notes": ["At N, a coarser mesh of k-points changes the gradient by 13%.", "By Löwdin's projections, N's p orbital along the axis of Vzz holds 1.41 electrons, and the two across it 1.41 each on average. These counts move charge from anions to cations, so they compare only between sites with like neighbours, and to about 0.03 electron. In our tests an imbalance of under 0.2 electron followed the gradient poorly.", "At Gd and Hf, a coarser mesh of k-points may change the gradient by up to a quarter, or by 0.04 × 10²¹ V/m² where it is small."]}, "run_times": {"this_property": ["r²SCAN single point with electric field gradients, 2 runs (16 atoms, spin-polarised): 63 s (432 k-points) and 2.1 min (880 k-points) on 16 vCPUs (Intel Xeon).", "r²SCAN single point (16 atoms, 1,000 k-points, spin-polarised): 2.5 min on 16 vCPUs (AMD EPYC).", "Together these used 91 vCPU-minutes."]}}